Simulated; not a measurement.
{"formula": "HfTe5", "space_group": "Cmcm", "property": "Seebeck coefficient against doping and temperature", "of": {"carriers": "holes"}, "method": {"name": "Boltzmann equation at a constant relaxation time, on r²SCAN's bands with spin–orbit coupling and without rVV10", "program": "The DFT code and BoltzTraP2 26.3.1", "known_error": "In our tests on six undoped semimetals at 300 K, it had the wrong sign in four, and missed the measured coefficients by 9 to 177 μV/K. In later tests with the DFT code on ScAs and WSi₂, whose bands overlap by over 1 eV, it had the right signs, and missed their small coefficients by up to 7 μV/K. In our tests on 18 doped crystals with gaps under 1 eV in r²SCAN, it missed 76 measured coefficients by 24 μV/K in the median, and nine in ten by under 100. Our checks add no k-points between the lines that a note describes, so a value can occasionally be off by several times what they show, above all where many bands cross near an edge, as in a supercell."}, "notes": ["Each mass is that of one parabolic band with as many holes and the same conductivity or Seebeck coefficient. Those are of the holes alone, and count the undoped crystal's own among them.", "While one sign of carrier conducts, the coefficient depends on how the relaxation time changes with energy, and not on its length. The second set of values has scattering in proportion to the density of states, which in doped crystals missed measurements by more, nearly always falling short, and sometimes had the wrong sign. Among undoped semimetals it had the measured sign in CoSi, NbP, NbAs, TaAs and ScAs, but on r²SCAN's bands not in Fe₂VAl.", "Doping only moves the Fermi level in the static crystal's bands, which is crude at 10²¹ per cm³. Phonon drag and polarons are left out, and whether the crystal can be so doped or so heated isn't calculated."], "caution": "Some of these results are doubtful; see the notes after them.", "values": {"net_doping_per_cm3": [1e+18, 1e+19, 1e+20, 1e+21], "seebeck_coefficient_microvolt_per_K": {"300 K": [-60, 66, 73, null], "600 K": [-68, -40, 103, null], "900 K": [-49, -39, 52, null]}, "seebeck_coefficient_with_scattering_by_density_of_states_microvolt_per_K": {"300 K": [24, 26, 37, null], "600 K": [52, 55, 60, null], "900 K": [59, 60, 63, null]}, "seebeck_coefficient_by_axis_microvolt_per_K": {"a": {"300 K": [-24, 78, 77, null], "600 K": [-15, 11, 114, null], "900 K": [2, 11, 81, null]}, "b": {"300 K": [null, null, 61, null], "600 K": [-209, -189, 35, null], "900 K": [-199, -192, -88, null]}, "c": {"300 K": [-119, 45, 66, null], "600 K": [-136, -108, 81, null], "900 K": [-115, -105, 4, null]}}, "conductivity_over_relaxation_time_1e18_per_ohm_m_s": {"300 K": [2.7, 3.1, 16, null], "600 K": [11, 11, 18, null], "900 K": [23, 23, 25, null]}, "conductivity_over_relaxation_time_by_axis_1e18_per_ohm_m_s": {"a": {"300 K": [5.0, 6.0, 32, null], "600 K": [18, 19, 35, null], "900 K": [38, 39, 47, null]}, "b": {"300 K": [0.06, 0.058, 0.17, null], "600 K": [0.22, 0.2, 0.19, null], "900 K": [0.44, 0.42, 0.34, null]}, "c": {"300 K": [2.9, 3.2, 17, null], "600 K": [14, 13, 18, null], "900 K": [29, 28, 28, null]}}, "undoped_seebeck_coefficient_microvolt_per_K": {"300 K": -77, "600 K": -71, "900 K": -50}, "undoped_seebeck_coefficient_with_scattering_by_density_of_states_microvolt_per_K": {"300 K": 23, "600 K": 52, "900 K": 59}, "undoped_seebeck_coefficient_by_axis_microvolt_per_K": {"a": {"300 K": -39, "600 K": -18, "900 K": 1}, "b": {"300 K": null, "600 K": -211, "900 K": -200}, "c": {"300 K": -139, "600 K": -139, "900 K": -116}}, "undoped_conductivity_over_relaxation_time_1e18_per_ohm_m_s": {"300 K": 2.7, "600 K": 11, "900 K": 23}, "undoped_conductivity_over_relaxation_time_by_axis_1e18_per_ohm_m_s": {"a": {"300 K": 5.0, "600 K": 18, "900 K": 38}, "b": {"300 K": null, "600 K": 0.22, "900 K": 0.44}, "c": {"300 K": 3.0, "600 K": 14, "900 K": 29}}, "undoped_carriers_of_each_sign_per_cm3": {"300 K": 5.9e+18, "600 K": 3.3e+19, "900 K": 7.8e+19}, "fermi_level_below_the_valence_band_top_eV": {"300 K": [0.03, 0.06, 0.18, null], "600 K": [0.07, 0.07, 0.16, null], "900 K": [0.1, 0.1, 0.16, null]}, "conductivity_mass_in_electron_masses": {"300 K": [0.12, 0.13, 0.17, null], "600 K": [0.16, 0.16, 0.17, null], "900 K": [0.18, 0.18, 0.19, null]}, "seebeck_mass_in_electron_masses": {"300 K": [0.33, 0.38, 0.54, null], "600 K": [0.51, 0.52, 0.57, null], "900 K": [0.57, 0.57, 0.58, null]}, "highest_power_factor_over_relaxation_time_1e10_W_per_m_K2_s": {"300 K": 10, "600 K": 28, "900 K": 37}, "doping_at_that_power_factor_per_cm3": {"300 K": 2e+20, "600 K": 2e+20, "900 K": 4e+20}, "seebeck_coefficient_at_that_power_factor_microvolt_per_K": {"300 K": 52, "600 K": 90, "900 K": 86}, "with_a_coefficient_of_at_least_100_microvolt_per_K": {"highest_power_factor_over_relaxation_time_1e10_W_per_m_K2_s": {"300 K": 8.2, "600 K": 27}, "doping_at_that_power_factor_per_cm3": {"300 K": 5e+19, "600 K": 2e+20}, "seebeck_coefficient_at_that_power_factor_microvolt_per_K": {"300 K": 100, "600 K": 100}}, "overlap_of_these_bands_eV": 0.01}, "structure": {"cell": {"a": 3.997, "b": 14.731, "c": 13.71}, "sites": [["Hf", "4c", 0, 0.184, 0.25], ["Te", "4c", 0, 0.8335, 0.25], ["Te", "8f", 0, 0.2891, 0.0657], ["Te", "8f", 0, 0.4294, 0.6495]], "relaxed_in": "r²SCAN+rVV10", "starting_structure": "a measured one from the Crystallography Open Database"}, "ground_state": {"method": "r²SCAN+rVV10", "program": "dft", "energy_above_hull_meV_per_atom": 0, "magnetic_order": "none"}, "notes_on_the_results": {"notes": ["The undoped crystal's own electrons and holes change the coefficient by 10 μV/K or more up to 10¹⁹ per cm³ at 300 K, up to 10²⁰ at 600 K and up to 10²⁰ at 900 K, and the second set's often at heavier doping and lower temperature too. Those values, of which some even have their sign reversed, hang on the overlap, and on giving electrons and holes the same relaxation time. r²SCAN can close a real gap. HSE06 gives these bands a gap of 0.06 eV.", "The bands have next to no gap or overlap, against a gap or overlap of under 0.05 eV without spin–orbit coupling. A narrow gap or an overlap can change much with the method, and these results with it.", "The sums count the calculated bands' states within 1.2 eV of the band edges, with BoltzTraP2's limit on the Fermi function's argument (fd._FD_XMAX) set to 60. For the second set, our script finds the mean squared velocity at each energy in bins of 0.005 meV, on up to eight randomly shifted k-meshes.", "BoltzTraP2 interpolated the bands from 2,765 k-points that symmetry leaves distinct, and misses further points near the edges by about 4 meV. The crystal's lattice planes lie up to 13.7 Å apart, so each k-point near a band edge was put on a line of 16 across the zone, at right angles to those planes. As a check, the sums were repeated with lines of half as many, and with a Fourier series that is smoother from one line to the next, and on a coarser mesh of the interpolated bands, each time with other random shifts. That changes the given tables of Seebeck coefficients and conductivities by 5% or less, with a coefficient's size taken as at least 86 μV/K and at most 500. Any that it changes by over 5%, or doesn't give, is null, as is an axis's coefficient wherever its conductivity is. So is any mass or power factor that rests on one, or itself changes by over 10%, or whose best doping isn't settled.", "If the real crystal has a gap, even HSE06 may leave it too narrow or closed, since the structure was relaxed without one, which can move the bonds that set it.", "The undoped values hang on the overlap, and the coefficient above all on the assumption that electrons and holes have the same relaxation time. At 300, 600 and 900 K the two sets disagree even in its sign, so the bands alone don't settle it.", "A Seebeck coefficient is also null where the Fermi level would lie over 0.5 eV beyond the overlap, which wasn't calculated.", "The values without an axis are for grains of all orientations side by side. It can conduct under 5% as well along b as it does at best, so the coefficient there is of little use, and a few carriers of the other sign can set it.", "The highest power factor is sought among the dopings of 10¹⁷ to 10²¹ per cm³ that give the coefficient the carriers' own sign, and leave the Fermi level within 0.5 eV of the overlap. At 300, 600 and 900 K its coefficient is under 100 μV/K in size, so the carriers' own conduction of heat would leave a poor thermoelectric.", "The remaining notes are on the crystal's structure and ground state.", "The ground state's bands, in r²SCAN+rVV10, touch or overlap only slightly, and that functional can close a real gap."]}, "run_times": {"this_property": ["r²SCAN single point (12 atoms, 24 k-points): 14 s on 4 vCPUs (Intel Xeon).", "r²SCAN single point (12 atoms, 240 k-points): 9 s on 16 vCPUs (AMD EPYC).", "r²SCAN single point with band energies, 4 runs (12 atoms, 180 k-points): from 8 s (bands at 11 k-points) to 38 s (bands at 375 k-points) on 16 vCPUs (AMD EPYC), summing to 71 s.", "r²SCAN+SOC single point with band energies, 18 runs (12 atoms, 225 k-points): from 82 s (bands at 128 k-points) to 9.1 min (bands at 180 k-points) on 16 vCPUs, summing to 70 min.", "BoltzTraP2, band interpolation and Boltzmann transport, 4 runs (12 atoms, 10 bands): from 51 s (1,955 irreducible k-points) to 79 s (2,765 irreducible k-points) on 4 vCPUs, summing to 4.0 min.", "Together these used 19 vCPU-hours."]}}